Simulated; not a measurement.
{"formula": "CuSnAsSe3", "space_group": "P2_1/m", "property": "Mössbauer parameters", "of": {"nucleus": "119Sn"}, "method": {"name": "r²SCAN", "program": "dft", "known_error": "In our tests its isomer shifts missed 27 measured ones by 0.12 mm/s on average, and its splittings were typically a quarter off, and too large for tin(II)."}, "notes": ["The parameters are for atoms at rest. Velocities are for the γ ray of 23.87 keV. The splitting has the sign of eQVzz, for the excited level's tabulated quadrupole moment Q of −132 mb (Stone, IAEA, INDC(NDS)-0833, 2021).", "The isomer shift is against CaSnO₃ or SnO₂, from the density at the nucleus by a straight line that is fitted to the measured shifts of 27 sites. How well it ranks similar crystals hasn't been tested.", "Spin–orbit coupling is left out, which can move the gradients at and beside Sn. In our tests it moved some heavy elements' by next to nothing, and Bi's in Bi₂Se₃ by over half.", "The remaining notes are on the crystal's structure and ground state.", "r²SCAN puts Cu's and Ag's filled d levels too high, so such a compound's gap is typically 0.6 to 1.1 eV too narrow, and can close."], "values": {"sites": {"Sn": {"isomer_shift_mm_per_s": 3.61, "quadrupole_splitting_mm_per_s": -0.59, "Vzz_1e21_V_per_m2": 7.06, "asymmetry": 0.31, "Vzz_axis": "along a"}}}, "structure": {"cell": {"a": 8.428, "b": 3.877, "c": 8.925, "beta": 100.17}, "sites": [["Cu", "2e", 0.0647, 0.25, 0.0863], ["Sn", "2e", 0.1861, 0.25, 0.7678], ["As", "2e", 0.6726, 0.25, 0.619], ["Se", "2e", 0.1211, 0.25, 0.3634], ["Se", "2e", 0.5842, 0.25, 0.3453], ["Se", "2e", 0.769, 0.25, 0.9921]], "relaxed_in": "r²SCAN", "starting_structure": "a calculated one from the Alexandria database"}, "ground_state": {"method": "r²SCAN", "program": "dft", "energy_above_hull_meV_per_atom": 125, "magnetic_order": "none"}, "notes_on_the_results": {"notes": ["By Löwdin's projections, Sn's valence shell holds 1.88 s and 1.78 p electrons, of which the p orbital along the axis of Vzz holds 0.58 electrons, and the two across it 0.60 each on average. These counts move charge from anions to cations, so they compare only between sites with like neighbours, and to about 0.03 electron. In our tests an imbalance of under 0.2 electron followed the gradient poorly. In a few test crystals an s electron was worth about +3.6 mm/s of shift, and a p electron −0.4."]}, "run_times": {"this_property": ["r²SCAN single point with electric field gradients (12 atoms, 150 k-points): 40 s on 4 vCPUs (AMD EPYC).", "r²SCAN single point (12 atoms, 150 k-points): 55 s on 4 vCPUs (AMD EPYC).", "Together these used 6.3 vCPU-minutes."]}}